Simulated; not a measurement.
{"formula": "Mg6Pd3Ag", "space_group": "P2_1/m", "property": "electric field gradients and quadrupole couplings", "method": {"name": "r²SCAN", "program": "our DFT code", "known_error": "In our tests on 74 crystals, 83 quadrupole couplings of various elements lay typically 10% from the measured ones, and within 25% four times in five, though small ones can be far off."}, "notes": ["The gradients are for atoms at rest. Vzz is the tensor's principal value of largest size. A coupling is the size of eQVzz/h, for the isotope's tabulated quadrupole moment Q (Stone, IAEA, INDC(NDS)-0833, 2021). A site's number counts its element's sites in the structure's order."], "caution": "Some of these results are doubtful; see the notes after them.", "values": {"sites": {"Mg1": {"Vzz_1e21_V_per_m2": 0.62, "asymmetry": 0.5, "Vzz_axis": "along its bonds to Mg and Pd", "isotope": "25Mg", "quadrupole_coupling_size_MHz": 2.98, "highest_NQR_line_MHz": 0.856}, "Mg2": {"Vzz_1e21_V_per_m2": -0.13, "asymmetry": 0.42, "Vzz_axis": "at 49° to its shortest bond (to Pd)", "isotope": "25Mg", "quadrupole_coupling_size_MHz": 0.624, "highest_NQR_line_MHz": 0.181}, "Mg3": {"Vzz_1e21_V_per_m2": 0.14, "asymmetry": 0.6, "Vzz_axis": "along a", "isotope": "25Mg", "quadrupole_coupling_size_MHz": 0.665, "highest_NQR_line_MHz": 0.188}, "Mg4": {"Vzz_1e21_V_per_m2": -0.68, "asymmetry": 0.74, "Vzz_axis": "towards a neighbouring Pd", "isotope": "25Mg", "quadrupole_coupling_size_MHz": 3.27, "highest_NQR_line_MHz": 0.903}, "Mg5": {"Vzz_1e21_V_per_m2": -0.25, "asymmetry": 0.66, "Vzz_axis": "along b", "isotope": "25Mg", "quadrupole_coupling_size_MHz": 1.22, "highest_NQR_line_MHz": 0.343}, "Mg6": {"Vzz_1e21_V_per_m2": -0.27, "asymmetry": 0.65, "Vzz_axis": "towards a neighbouring Pd", "isotope": "25Mg", "quadrupole_coupling_size_MHz": 1.3, "highest_NQR_line_MHz": 0.363}, "Pd1": {"Vzz_1e21_V_per_m2": 0.95, "asymmetry": 0.54, "isotope": "105Pd", "quadrupole_coupling_size_MHz": 15.1, "highest_NQR_line_MHz": 4.32}, "Pd2": {"Vzz_1e21_V_per_m2": 0.71, "asymmetry": 0.89, "isotope": "105Pd", "quadrupole_coupling_size_MHz": 11.3, "highest_NQR_line_MHz": 3.06}, "Pd3": {"Vzz_1e21_V_per_m2": 2.37, "asymmetry": 0.46, "isotope": "105Pd", "quadrupole_coupling_size_MHz": 37.8, "highest_NQR_line_MHz": 10.9}, "Ag": {"Vzz_1e21_V_per_m2": 0.81, "asymmetry": 0.21}}}, "structure": {"cell": {"a": 8.033, "b": 4.552, "c": 9.704, "beta": 104.62}, "sites": [["Mg", "2e", 0.0344, 0.25, 0.4059], ["Mg", "2e", 0.236, 0.25, 0.9845], ["Mg", "2e", 0.3441, 0.25, 0.2994], ["Mg", "2e", 0.4287, 0.25, 0.6007], ["Mg", "2e", 0.6741, 0.25, 0.2087], ["Mg", "2e", 0.8712, 0.25, 0.8109], ["Pd", "2e", 0.1437, 0.25, 0.6966], ["Pd", "2e", 0.7409, 0.25, 0.5144], ["Pd", "2e", 0.9598, 0.25, 0.1061], ["Ag", "2e", 0.5527, 0.25, 0.8994]], "relaxed_in": "r²SCAN", "starting_structure": "a calculated one from the Alexandria database"}, "ground_state": {"method": "r²SCAN", "program": "our DFT code", "energy_above_hull_meV_per_atom": 22, "magnetic_order": "none"}, "notes_on_the_results": {"notes": ["At Mg2, a coarser mesh of k-points changes the gradient by 14%.", "At Mg3, a coarser mesh of k-points changes the gradient by 13%.", "At Mg5, a coarser mesh of k-points changes the gradient by 11%.", "The gradient at Pd1, Pd2 and Pd3 is what is left of large parts that cancel. In our repeats of gradients over 0.3 × 10²¹ V/m² that passed our other checks, our DFT code's and VASP's sizes differed by over a quarter at 3 of 36 sites of Pd and 12 of 55 of Pt.", "At Pd1, Pd2, Pd3 and Ag, a coarser mesh of k-points may change the gradient by up to a quarter, or by 0.04 × 10²¹ V/m² where it is small.", "Where the asymmetry is near 1, Vzz's sign and axis say little."]}, "run_times": {"this_property": ["Our DFT code, r²SCAN single point with electric field gradients, 2 runs (20 atoms): 34 s (270 k-points) and 65 s (540 k-points) on 16 vCPUs (Intel Xeon)."]}}